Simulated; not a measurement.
{"formula": "Rb2Y2TeS3", "space_group": "P3m1", "property": "relaxed structure and formation energy", "method": {"name": "r²SCAN+rVV10", "program": "dft"}, "notes": ["A learned potential took the relaxation's first steps, and DFT finished it. No distortion of lower symmetry was looked for, except any that an order of spins or orbitals brings, so the crystal may be unstable against one.", "The values with spin–orbit coupling rest on a further run, with no atom moved. All the others leave it out.", "The hull is built from a list of measured and predicted phases of these elements, in the same method. Most of those were relaxed by a learned potential and then loosely by DFT, which in a few left the potential's cell as it was.", "In our tests the cohesive energies of 22 transition metals missed by 0.4 eV per atom on average, and a compound carries its elements' errors in proportion.", "A label such as Rb1 counts that element's sites, in the structure's order.", "Our list of phases has no other structure of this formula, so none was compared.", "The gap in r²SCAN+rVV10 is typically 20 to 30% too narrow, by our tests.", "With spin–orbit coupling a gap in r²SCAN+rVV10 is usually too narrow, so it needn't be nearer the real one than the gap without."], "values": {"formation_energy_eV_per_atom": -2.021, "energy_above_hull_meV_per_atom": 30, "cohesive_energy_eV_per_atom": 4.78, "band_gap_eV": 1.29, "gap_is_direct": false, "least_direct_gap_eV": 2.18, "density_g_per_cm3": 4.08, "volume_Å3_per_atom": 29.15, "magnetic_order": "none", "formation_energy_with_spin_orbit_eV_per_atom": -2.019, "band_gap_with_spin_orbit_eV": 1.06, "least_direct_gap_with_spin_orbit_eV": 2.06, "dimensions_of_bonding": 3, "is_polar": true, "nearest_neighbours_Å": {"Y–S": 2.77, "Y–Te": 3.04, "Rb–S": 3.32}, "neighbours": {"Rb1": "6 S (3 at 3.32 and 3 at 3.33 Å) [RbS₆ trigonal prism]", "Rb2": "3 S at 3.33 Å and 3 Te at 3.54 Å [RbS₃Te₃ trigonal prism]", "Y1": "6 S at 2.79 Å [YS₆ octahedron, angles 84 to 96°]", "Y2": "3 S at 2.77 Å and 3 Te at 3.04 Å [YS₃Te₃ octahedron, angles 86 to 96°]", "Te": "3 Y at 3.04 Å and 3 Rb at 3.54 Å", "S1, S2 and S3": "3 Y at 2.77 to 2.79 Å and 3 Rb at 3.32 to 3.33 Å"}, "lowest_mixture_of_other_formulas": [{"formula": "RbYS2", "space_group": "R-3m", "share_of_atoms": 0.75, "formation_energy_eV_per_atom": -2.182, "structure_is_from": "the Materials Project"}, {"formula": "RbYTe2", "space_group": "R-3m", "share_of_atoms": 0.25, "formation_energy_eV_per_atom": -1.66, "structure_is_by_analogy": true}], "energy_above_that_mixture_meV_per_atom": 30}, "structure": {"cell": {"a": 4.139, "c": 15.72}, "sites": [["Rb", "1a", 0, 0, 0], ["Rb", "1b", "1/3", "2/3", 0.4771], ["Y", "1c", "2/3", "1/3", 0.2385], ["Y", "1c", "2/3", "1/3", 0.7625], ["Te", "1a", 0, 0, 0.6433], ["S", "1a", 0, 0, 0.33], ["S", "1b", "1/3", "2/3", 0.1468], ["S", "1b", "1/3", "2/3", 0.8523]], "relaxed_in": "r²SCAN+rVV10", "before_relaxation": {"source": "a calculated one from the Open Quantum Materials Database", "space_group": "P3m1", "cell": {"a": 4.169, "c": 15.862}, "sites": [["Rb", "1a", 0, 0, 0], ["Rb", "1b", "1/3", "2/3", 0.4769], ["Y", "1c", "2/3", "1/3", 0.2385], ["Y", "1c", "2/3", "1/3", 0.762], ["Te", "1a", 0, 0, 0.643], ["S", "1a", 0, 0, 0.3294], ["S", "1b", "1/3", "2/3", 0.1473], ["S", "1b", "1/3", "2/3", 0.8511]]}}, "notes_on_the_results": {"notes": ["Through its 6 S, Y1 shares edges with 6 Y. Through its 3 Te and 3 S, Y2 shares edges with 6 Y. That count leaves out Rb.", "The formation energy is relative to bcc Rb, hcp Y (ferromagnetic in r²SCAN+rVV10, unlike the real metal; the moments lower that metal by about 40 meV per Y atom), trigonal Te and orthorhombic S₈.", "No moments survive from a start with parallel spins.", "The band gap is indirect, from Γ to M. The least direct gap lies at M."], "on_the_method": {"known_error": "On compounds with a large volume per atom in our tests, it missed measured formation enthalpies by 0.06 eV per atom and volumes by 1.7% on average. Its competing phases and elements may have used any of our builds. Put on one zero, their energies agreed within 0.13 meV per atom in nine of ten, but about one magnetic run in fifty ended in another state."}}, "run_times": {"relaxation_and_ground_state": ["The learned potential PET-MAD, first guess at the structure, which DFT may not use (8 atoms): 10 s on 4 vCPUs (Intel Xeon).", "r²SCAN+rVV10 single point, 3 runs (8 atoms): from 12 s (36 k-points) to 27 s (72 k-points, spin-polarised) on 4 vCPUs (Intel Xeon), summing to 58 s.", "r²SCAN+rVV10 relaxation (8 atoms, 72 k-points, 5 steps): 28 s on 4 vCPUs (Intel Xeon).", "r²SCAN+rVV10 single point with band energies, 2 runs (8 atoms, 72 k-points): 17 s (bands at 11 k-points) and 29 s (bands at 59 k-points) on 4 vCPUs (Intel Xeon).", "r²SCAN+rVV10+SOC single point with band energies, 2 runs (8 atoms, 36 k-points): 10 s (bands at 9 k-points) and 12 s (with a search for the band edges over many further k-points) on 16 vCPUs (Intel Xeon).", "Together these used 15 vCPU-minutes."]}}